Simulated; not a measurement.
{"formula": "CaLa3O4Se3", "space_group": "Amm2", "property": "surface energy and work function", "of": {"face": "(0 1 0)", "termination": "CaLa3O4Se3, with CaLa3O4Se3 at 2.08 Å beneath it as cut"}, "method": {"name": "r²SCAN on a slab", "program": "dft", "known_error": "In our r²SCAN tests, work functions were 0.2 eV too low on average and up to 0.7 (37 faces of 16 crystals), and five elements' mean surface energies within 21% of measurement; compounds' are untested."}, "notes": ["The surface stress is rough: in our test on one face of a metal, it went from 0.8 to 1.9 N/m with the mesh and the thickness.", "The cut breaks 9.1 La–Se (3.26 to 3.48 Å), 5.4 La–O (2.36 to 2.38 Å), 3.6 Ca–Se (3.32 Å) and 1.8 Ca–O (2.39 Å) bonds per nm², for the two new faces together.", "The slab is bare and stoichiometric. A learned potential (PET-OMat) chose its cut and starting positions, from which r²SCAN relaxed it. A reconstruction may have been missed, and no other thickness was tried."], "caution": "Some of these results are doubtful; see the notes after them.", "values": {"surface_energy_J_per_m2": 0.8, "work_function_eV": 3.27, "tensile_surface_stress_averaged_over_directions_N_per_m": -0.7, "outer_atoms_move_out_from_slab_middle_A": {"Ca": -0.37, "La": -0.17, "O": -0.11, "Se": {"least": -0.14, "greatest": 0.35}}}, "structure": {"cell": {"a": 8.11, "b": 4.169, "c": 13.592}, "sites": [["Ca", "2a", 0, 0, 0], ["La", "2b", 0.5, 0, 0.0174], ["La", "4c", 0.2519, 0, 0.3432], ["O", "2a", 0, 0, 0.414], ["O", "2b", 0.5, 0, 0.4361], ["O", "4c", 0.2569, 0, 0.927], ["Se", "2b", 0.5, 0, 0.7017], ["Se", "4c", 0.1721, 0, 0.6599]], "relaxed_in": "r²SCAN", "starting_structure": "a calculated one, made by putting other elements into a structure from the Materials Project or the Crystallography Open Database and relaxing it with the learned potential PET-OMat", "slab": {"atoms": 66, "thickness_A": 12.5, "surface_cell": {"a": 8.11, "b": 13.59, "gamma": 90.0}}}, "ground_state": {"method": "r²SCAN", "program": "dft", "energy_above_hull_meV_per_atom": 43, "magnetic_order": "none"}, "notes_on_the_results": {"notes": ["The final run, on a finer mesh than the relaxation's, leaves forces of up to 0.11 eV/Å, so the moves are rough."]}, "run_times": {"this_property": ["The learned potential PET-OMat, first guess at the structure, which DFT may not use (11 atoms): 15 s on 4 vCPUs (AMD EPYC).", "The learned potential PET-OMat, screening and relaxations of candidate slabs, 3 runs (at most 112 atoms): from 56 s (1 face) to 3.9 min (13 faces) on 16 vCPUs, summing to 6.0 min.", "r²SCAN relaxation in a fixed cell, 5 runs (cell with vacuum): from 40 s (22 atoms, 81 k-points, 6 steps) to 3.3 min (66 atoms, 15 k-points, 7 steps) on 16 vCPUs, summing to 7.8 min.", "r²SCAN single point, 2 runs: 2.9 min (11 atoms, 924 k-points) and 3.5 min (44 atoms, 42 k-points, cell with vacuum) on 4 vCPUs.", "r²SCAN single point, 7 runs: from 34 s (11 atoms, 832 k-points) to 3.6 min (66 atoms, 28 k-points, cell with vacuum) on 16 vCPUs, summing to 12 min.", "r²SCAN single point with band energies, 3 runs (cell with vacuum): from 58 s to 2.3 min (both of those: 22 atoms, 104 k-points, bands at 32 k-points) on 16 vCPUs, summing to 5.0 min.", "Together these used 8.6 vCPU-hours.", "These runs were for 5 cuts of its faces together."]}}